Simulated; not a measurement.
{"formula": "KFe(SO4)2", "space_group": "P-3", "property": "relaxed structure and formation energy", "method": {"name": "r²SCAN+U (U = 2.5 eV on Fe)", "program": "dft", "known_error": "On oxides and halides with a U in our tests, it missed measured formation enthalpies by 0.03 eV per atom and volumes by 1% on average. Its competing phases and elements may have used any of our builds. Put on one zero, their energies agreed within 0.13 meV per atom in nine of ten, but about one magnetic run in fifty ended in another state."}, "notes": ["A learned potential took the relaxation's first steps, and DFT finished it. No distortion of lower symmetry was looked for, except any that an order of spins or orbitals brings, so the crystal may be unstable against one.", "The hull is built from a list of measured and predicted phases of these elements, in the same method. Most of those were relaxed by a learned potential and then loosely by DFT, which in a few left the potential's cell as it was.", "The energies of the metals with a U, and of O₂, F₂ and Cl₂, each have a shift that is fitted to measured formation enthalpies.", "A label such as O1 counts that element's sites, in the structure's order.", "The formation energy is relative to bcc K, Fe's fitted energy, orthorhombic S₈ and O₂'s fitted energy.", "Its gap is called direct or indirect in the zone of the magnetic cell, which is twice as large as the crystal's primitive cell and folds its bands.", "In our tests on oxides, the gap in r²SCAN with a U missed measured ones by 0.5 eV on average, and was about as often too wide as too narrow.", "r²SCAN+U can choose the wrong magnetic order, or give one to a crystal that really has none."], "structure": {"cell": {"a": 4.836, "c": 7.984}, "sites": [["K", "1a", 0, 0, 0], ["Fe", "1b", 0, 0, 0.5], ["S", "2d", "1/3", "2/3", 0.2861], ["O", "2d", "1/3", "2/3", 0.1045], ["O", "6g", 0.0666, 0.3592, 0.3495]], "relaxed_in": "r²SCAN+U (U = 2.5 eV on Fe)", "before_relaxation": {"source": "a calculated one from the Open Quantum Materials Database", "space_group": "P-3", "cell": {"a": 4.741, "c": 7.905}, "sites": [["K", "1a", 0, 0, 0], ["Fe", "1b", 0, 0, 0.5], ["S", "2d", "1/3", "2/3", 0.2817], ["O", "2d", "1/3", "2/3", 0.0975], ["O", "6g", 0.0526, 0.3568, 0.3459]]}}, "values": {"formation_energy_eV_per_atom": -1.79, "energy_above_hull_meV_per_atom": 0, "band_gap_eV": 2.61, "gap_is_direct": true, "least_direct_gap_eV": 2.61, "density_g_per_cm3": 2.95, "volume_Å3_per_atom": 13.48, "magnetic_order": "antiferromagnetic", "kind_of_order_is_decided_in_this_method": true, "net_moment_μB_per_formula_unit": 0.0, "dimensions_of_bonding": 3, "is_polar": false, "nearest_neighbours_Å": {"S–O": 1.45, "Fe–O": 2.0, "K–O": 2.91}, "neighbours": {"K": "12 O (6 at 2.91 and 6 at 3.22 Å)", "Fe": "6 O at 2.00 Å [FeO₆ octahedron]", "S": "4 O (1 at 1.45 and 3 at 1.49 Å)", "O1": "1 S at 1.45 Å and 3 K at 2.91 Å", "O2": "1 S at 1.49 Å, 1 Fe at 2.00 Å (S–O–Fe 139°) and 1 K at 3.22 Å"}, "shortest_distances_of_other_pairs_Å": {"K–Fe": 3.99}, "lowest_mixture_of_other_formulas": [{"formula": "K3Fe(SO4)3", "space_group": "R-3", "share_of_atoms": 0.528, "formation_energy_eV_per_atom": -1.919, "structure_is_by_analogy": true}, {"formula": "Fe2(SO4)3", "space_group": "R-3", "share_of_atoms": 0.472, "formation_energy_eV_per_atom": -1.604, "structure_is_from": "the Materials Project"}], "energy_above_that_mixture_meV_per_atom": -20}, "measured": ["Measured on KFe(SO4)2 (yavapaiite, C2/m): density 2.88 g/cm³.", "Measured on KFe(SO4)2 (yavapaiite, C2/m): density 2.891 g/cm³ (calculated from the cell, X-ray cell).", "Measured on KFe(SO4)2 (C2/m): formation enthalpy -2042 kJ/mol, or -1.764 eV/atom (powder, 298 K, high-temperature oxide melt drop solution calorimetry).", "Measured on KFe(SO4)2 (C2/m): formation enthalpy -2042 kJ/mol (powder, 298 K, high-temperature oxide melt drop solution calorimetry).", "Measured on KFeS2O8 (C2/m): volume 13.74 Å³/atom (diffraction).", "Measured on KFeS2O8 (C2/m): volume 13.72 Å³/atom (diffraction)."], "notes_on_the_results": {"notes": ["Through its 6 O, Fe shares corners with 6 S. Through its 4 O, S shares corners with 3 Fe. That count leaves out K.", "Another structure of this formula, a measured one (COD 9000286) in space group C2/m, lies 1 meV per atom below the crystal, which counts as a tie, and its volume is about 2% larger.", "Occupations of the d shells' natural orbitals, out of 1 for each spin, with U = 2.5 eV on Fe: Fe, majority 0.99 × 5 and minority 0.22 × 2, 0.11, 0.08 × 2."]}, "run_times": {"relaxation_and_ground_state": ["The learned potential PET-OMat, first guess at the structure, which DFT may not use (12 atoms): 12 s on 4 vCPUs (AMD EPYC).", "r²SCAN+U single point, 6 runs: from 8 s (12 atoms, 48 k-points, light settings) to 15 s (12 atoms, 75 k-points, spin-polarised) on 4 vCPUs (Intel Xeon), summing to 72 s.", "r²SCAN+U single point, 4 runs (spin-polarised): from 8 s (24 atoms, 24 k-points, light settings) to 58 s (24 atoms, 144 k-points) on 16 vCPUs (Intel Xeon), summing to 89 s.", "r²SCAN+U relaxation (12 atoms, 75 k-points, spin-polarised, 7 steps): 10 s on 16 vCPUs (Intel Xeon).", "r²SCAN+U single point with band energies, 2 runs (24 atoms, 144 k-points, spin-polarised): 26 s (bands at 21 k-points) and 51 s (bands at 110 k-points) on 16 vCPUs (Intel Xeon).", "Together these used 53 vCPU-minutes."]}}